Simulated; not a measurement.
{"formula": "BaSr2O3", "space_group": "Immm", "property": "electric field gradients and quadrupole couplings", "method": {"name": "r²SCAN", "program": "dft", "known_error": "In our tests on 74 crystals, 83 quadrupole couplings of various elements lay typically 10% from the measured ones, and within 25% four times in five, though small ones can be far off."}, "notes": ["The gradients are for atoms at rest. Vzz is the tensor's principal value of largest size. A coupling is the size of eQVzz/h, for the isotope's tabulated quadrupole moment Q (Stone, IAEA, INDC(NDS)-0833, 2021). A site's number counts its element's sites in the structure's order.", "The remaining notes are on the crystal's structure and ground state.", "The gap in r²SCAN is typically 20 to 30% too narrow, by our tests."], "caution": "Some of these results are doubtful; see the notes after them.", "structure": {"cell": {"a": 3.726, "b": 5.301, "c": 11.267}, "sites": [["Ba", "2a", 0, 0, 0], ["Sr", "4i", 0, 0, 0.3316], ["O", "2d", 0.5, 0, 0.5], ["O", "4j", 0.5, 0, 0.1783]], "relaxed_in": "r²SCAN", "starting_structure": "a calculated one from the Alexandria database"}, "values": {"sites": {"Ba": {"Vzz_1e21_V_per_m2": 8.54, "asymmetry": 0.54, "isotope": "137Ba", "quadrupole_coupling_size_MHz": 48.7, "highest_NQR_line_MHz": 25.5}, "Sr": {"Vzz_1e21_V_per_m2": 2.37, "asymmetry": 0.9, "isotope": "87Sr", "quadrupole_coupling_size_MHz": 17.5, "highest_NQR_line_MHz": 2.71}, "O1": {"Vzz_1e21_V_per_m2": -2.65, "asymmetry": 0.35, "Vzz_axis": "along b (towards a neighbouring Ba)", "isotope": "17O", "quadrupole_coupling_size_MHz": 1.64, "highest_NQR_line_MHz": 0.481}, "O2": {"Vzz_1e21_V_per_m2": 1.37, "asymmetry": 0.22, "Vzz_axis": "along b (towards a neighbouring Sr)", "isotope": "17O", "quadrupole_coupling_size_MHz": 0.846, "highest_NQR_line_MHz": 0.251}}}, "ground_state": {"method": "r²SCAN", "program": "dft", "energy_above_hull_meV_per_atom": 25, "magnetic_order": "none"}, "notes_on_the_results": {"notes": ["By Löwdin's projections, O1's p orbital along the axis of Vzz holds 1.69 electrons, and the two across it 1.66 each on average; O2's p orbital along the axis of Vzz holds 1.66 electrons, and the two across it 1.67 each on average. These counts move charge from anions to cations, so they compare only between sites with like neighbours, and to about 0.03 electron. In our tests an imbalance of under 0.2 electron followed the gradient poorly.", "Where the asymmetry is near 1, Vzz's sign and axis say little."]}, "run_times": {"this_property": ["r²SCAN single point with electric field gradients (6 atoms, 320 k-points): 7 s on 4 vCPUs (AMD EPYC).", "r²SCAN single point (6 atoms, 320 k-points): 8 s on 4 vCPUs (AMD EPYC).", "Together these used 60 vCPU-seconds."]}}